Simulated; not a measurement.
{"formula": "Cu3Sn", "space_group": "R-3m", "property": "plasma frequency and Fermi velocity", "method": {"name": "r²SCAN", "program": "The DFT code and BoltzTraP2 26.3.1", "known_error": "In our tests on 28 metals, its plasma frequencies missed the measured ones by 13% in the median and were mostly too high, most of all in the magnets Fe and FeSn, at 1.7 and 2.6 times the measured."}, "notes": ["BoltzTraP2 interpolated the bands from 2480 irreducible k-points. The sums over the Fermi surface are at 300 K, without spin–orbit coupling. The plasma frequency is Drude's, unscreened. All electrons are taken to have one mean free path λ, which isn't calculated. Correlations that make electrons heavier are left out.", "The remaining notes are on the crystal's structure and ground state.", "r²SCAN puts grey tin, the reference for Sn, about 0.1 eV per atom too far below white tin, the metal (against the real difference in Mehl et al., arXiv:2010.07168). So a metal's formation energy can be about 0.1 eV too high for each Sn atom, as our fit to measured intermetallics also finds, with a wide scatter. That changes its energy above the hull only where elemental Sn is a competing phase."], "caution": "The crystal's structure or ground state is in some doubt; see the notes after the results.", "values": {"plasma_frequency_eV": 5.26, "rms_fermi_velocity_1e5_m_per_s": 7.74, "resistivity_times_mean_free_path_1e-16_ohm_m2": 14.6, "lowest_plasma_frequency_eV": 4.99, "highest_plasma_frequency_eV": 5.39, "resistivity_times_mean_free_path_along_best_axis_1e-16_ohm_m2": 14.3, "resistivity_times_mean_free_path_along_worst_axis_1e-16_ohm_m2": 15.4}, "structure": {"cell": {"a": 4.949, "c": 24.594}, "sites": [["Cu", "3a", 0, 0, 0], ["Cu", "6c", 0, 0, 0.1669], ["Cu", "18h", 0.1656, 0.8344, 0.7489], ["Sn", "3b", 0, 0, 0.5], ["Sn", "6c", 0, 0, 0.3612]], "relaxed_in": "r²SCAN", "starting_structure": "a calculated one from the Alexandria database"}, "ground_state": {"method": "r²SCAN", "program": "dft", "energy_above_hull_meV_per_atom": 89, "magnetic_order": "none"}, "notes_on_the_results": {"notes": ["The plasma frequency is 5.39 eV in the ab plane and 4.99 along c, with a root mean square of 5.26. On their own k-mesh, these sums have 0.26 states per eV and atom at the Fermi level.", "The resistivity times λ is 14.3 × 10⁻¹⁶ Ω m² in the ab plane and 15.4 along c, with a harmonic mean of 14.6.", "The remaining notes are on the crystal's structure and ground state.", "Another structure of this formula, one from the Materials Project in space group P6_3/mmc, lies 63 meV per atom below the crystal."]}, "run_times": {"this_property": ["r²SCAN single point with band energies (12 atoms, 256 k-points, bands at 58 k-points): 29 s on 4 vCPUs (AMD EPYC).", "r²SCAN single point with band energies, 12 runs (12 atoms, 256 k-points): from 12 s (bands at 132 k-points) to 28 s (bands at 620 k-points) on 16 vCPUs (AMD EPYC), summing to 4.3 min.", "BoltzTraP2, band interpolation and Boltzmann transport, 5 runs (12 atoms): from 10 s (5 bands, 58 irreducible k-points) to 60 s (6 bands, 2,480 irreducible k-points) on 4 vCPUs (AMD EPYC), summing to 1.9 min.", "Together these used 78 vCPU-minutes."]}}